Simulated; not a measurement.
{"formula": "HfTa2Ga2", "space_group": "P4/mbm", "property": "plasma frequency and Fermi velocity", "method": {"name": "r²SCAN", "program": "The DFT code and BoltzTraP2 26.3.1", "known_error": "In our tests on 28 metals, its plasma frequencies missed the measured ones by 13% in the median and were mostly too high, most of all in the magnets Fe and FeSn, at 1.7 and 2.6 times the measured."}, "notes": ["BoltzTraP2 interpolated the bands from 315 irreducible k-points. The sums over the Fermi surface are at 300 K, without spin–orbit coupling. The plasma frequency is Drude's, unscreened. All electrons are taken to have one mean free path λ, which isn't calculated. Correlations that make electrons heavier are left out."], "structure": {"cell": {"a": 7.029, "c": 3.48}, "sites": [["Hf", "2a", 0, 0, 0], ["Ta", "4h", 0.174, 0.674, 0.5], ["Ga", "4g", 0.3754, 0.8754, 0]], "relaxed_in": "r²SCAN", "starting_structure": "a calculated one from the Alexandria database"}, "values": {"plasma_frequency_eV": 4.34, "rms_fermi_velocity_1e5_m_per_s": 4.93, "resistivity_times_mean_free_path_1e-16_ohm_m2": 13.4, "lowest_plasma_frequency_eV": 3.28, "highest_plasma_frequency_eV": 5.91, "resistivity_times_mean_free_path_along_best_axis_1e-16_ohm_m2": 7.36, "resistivity_times_mean_free_path_along_worst_axis_1e-16_ohm_m2": 22.9}, "ground_state": {"method": "r²SCAN", "program": "dft", "energy_above_hull_meV_per_atom": 70, "magnetic_order": "none"}, "notes_on_the_results": {"notes": ["The plasma frequency is 3.28 eV in the ab plane and 5.91 along c, with a root mean square of 4.34. On their own k-mesh, these sums have 0.51 states per eV and atom at the Fermi level.", "The resistivity times λ is 22.9 × 10⁻¹⁶ Ω m² in the ab plane and 7.36 along c, with a harmonic mean of 13.4."]}, "run_times": {"this_property": ["r²SCAN single point with band energies (10 atoms, 252 k-points, bands at 60 k-points): 23 s on 4 vCPUs (Intel Xeon).", "r²SCAN single point with band energies, 4 runs (10 atoms, 252 k-points): from 6 s (bands at 130 k-points) to 23 s (bands at 320 k-points) on 16 vCPUs, summing to 49 s.", "BoltzTraP2, band interpolation and Boltzmann transport, 3 runs (10 atoms): from 3 s (6 bands, 60 irreducible k-points) to 4 s (6 bands, 315 irreducible k-points) on 4 vCPUs (Intel Xeon), summing to 10 s.", "Together these used 15 vCPU-minutes."]}}